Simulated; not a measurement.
{"material": "amorphous Si₁₆As₅Te₅₆Se₂₃", "family": "selector and phase-change alloys", "design": {"base": "Te", "second": "Se", "second_percent": 23, "third": "As", "third_percent": 5, "fourth": "Si", "fourth_percent": 16}, "nominal_atomic_percent": {"As": 5.0, "Se": 23.0, "Si": 16.0, "Te": 56.0}, "method": "One cell of this glass, which learned potentials quenched from the melt and DFT then relaxed. One cell's values scatter about the glass's. The melts were cooled under a load, which was chosen to bring six trial glasses near their measured densities. So fast a quench leaves more disorder than a real glass has, and the composition may really crystallise or unmix. The cells were relaxed in r²SCAN+rVV10 at one k-point, without spin, first by VASP and then more tightly by our DFT code, which moved this cell's atoms by up to 1.25 Å. The density, the neighbours, the spectrum and HSE06's levels are our DFT code's, of the cells as it left them. The moduli, the formation energy and any dielectric constant are VASP's, of the cells as VASP had left them. A cell counts as relaxed if no force is over 0.15 eV/Å. A learned potential proposes how the ions follow a strain or a field, and directions in which it slides are pinned. That can leave one cell's modulus a fifth too high. The moduli are Voigt's averages, an upper bound. Neighbours are counted within 0.4 Å of the sum of their covalent radii but not across four-membered rings, and their means are over the atoms. The mean bond length averages each kind of bond's median. The formation energy is from the elements' crystals and molecules, whose runs had their own cutoff and k-meshes, with no correction. The electrons' responses are plain r²SCAN's. The spectrum is our DFT code's, of independent electrons on a 2×2×2 mesh, with the empty bands raised by HSE06's shift. Tauc's line is fitted where α is 100,000 to 400,000 per cm. The index is at 1550 nm, from that spectrum alone. The index leaves out the defects' absorption, below the Tauc gap or under 0.25 eV in r²SCAN. From that cut up to the foot of the range of Tauc's fit, or to 0.2 eV above the cut if that is higher, ε₂ is capped by a curve of Tauc's form, (1 − cut/E)², which is scaled to meet the spectrum there, so that ε₂ falls to zero with no step. That shape is a choice. The cut, and the share of ε₂ that the cap keeps, are the whole glass's. A nearly gapless cell's index can be a fifth from the others'. The gap between a cell's HSE06 levels is left out where its gap at Γ in r²SCAN+rVV10 is under 0.25 eV, as such a cell may have a lower state with spin.", "check_against_measurements": {"summary": "Against measurements on chalcogenide films and glasses, this method's mean error, and its root-mean-square error in a change, were: density 3% low and 4% (32 cases, and 1 with no value); Young's modulus 14% low and 20% (32 cases); index 7% high and 11% (18 cases); dielectric constant κ 4% high and 24% (8 cases, and 2 with no value); Tauc gap 22% low and 29% (27 cases). Over amorphous materials of all sorts, they were 1% high and 2% for 50 bond lengths, and 1% high and 13% for 53 coordination numbers. Between like materials the Tauc gap did no better than predicting no change. There were too few cases to judge dielectric constant κ. No formation energy or thermal conductivity was compared. The check didn't have the cap on the spectrum, or our DFT code's relaxation, spectra and levels, so the errors with those are untested.", "properties": {"density": {"bar": "met", "least_change_taken_as_resolved": "10%"}, "Young's modulus": {"bar": "missed, with an error in a change of 20%, against a bar of 13% and 44% for predicting no change", "least_change_taken_as_resolved": "22%"}, "refractive index": {"bar": "missed, with an error in a change of 11%, against a bar of 3.5% and 22% for predicting no change", "least_change_taken_as_resolved": "13%"}, "mean bond length": {"bar": "missed, with an error in a change of 2.7% among films, against a bar of 2% and 22% for predicting no change", "least_change_taken_as_resolved": "4%"}, "mean coordination number": {"bar": "missed, with an error in a change of 13% (15% among films), against a bar of 10% and 69% for predicting no change", "least_change_taken_as_resolved": "17%"}}, "failed": {"Tauc gap, between like materials": "an error in a change of 29%, against a bar of 9% and 24% for predicting no change"}}, "atoms_in_the_cell": {"As": 4, "Se": 23, "Si": 16, "Te": 55}, "density_g_per_cm3": 4.672, "youngs_modulus_gpa": null, "mean_coordination": 2.449, "mean_bond_length_angstrom": 2.549, "formation_energy_ev_per_atom": -0.068, "refractive_index": 3.212, "tauc_gap_ev": 0.945, "bulk_modulus_gpa": null, "shear_modulus_gpa": null, "hse06_gap_between_levels_at_gamma_ev": null, "failures": ["It gave no response to a field. As VASP had left it, its gap in r²SCAN is under 0.25 eV, which is too narrow for a finite field."], "structure_from_the_learned_potential": {"cubic_cell_side_angstrom": 14.896, "positions_angstrom": {"As": [[5.314, 9.354, 6.745], [10.69, 14.621, 1.538], [13.327, 1.87, 10.948], [2.126, 5.455, 6.721]], "Se": [[8.56, 6.902, 10.258], [12.436, 7.182, 10.22], [5.443, 12.194, 1.501], [8.923, 14.018, 3.072], [3.165, 9.338, 10.096], [4.687, 12.582, 8.789], [4.87, 12.659, 4.958], [10.813, 10.798, 2.846], [6.839, 9.743, 8.573], [6.931, 6.35, 6.866], [1.627, 12.651, 10.894], [5.463, 8.242, 0.685], [1.951, 7.865, 6.754], [1.925, 13.365, 2.743], [3.42, 9.607, 3.633], [13.554, 12.641, 0.843], [7.241, 10.005, 3.688], [14.256, 10.074, 9.474], [14.615, 10.398, 3.297], [12.487, 13.404, 4.44], [13.036, 12.895, 11.964], [2.014, 10.998, 0.137], [10.082, 8.204, 7.383]], "Si": [[4.233, 11.491, 6.823], [10.307, 12.609, 4.224], [4.095, 7.722, 2.447], [12.745, 9.307, 11.02], [12.855, 11.795, 2.849], [3.275, 12.708, 1.022], [2.741, 11.447, 9.286], [7.983, 7.788, 8.193], [3.74, 8.249, 8.132], [7.415, 8.878, 1.674], [12.314, 14.589, 10.528], [14.367, 12.2, 10.24], [0.593, 11.81, 1.716], [2.558, 5.059, 3.093], [5.205, 10.991, 3.405], [10.419, 8.081, 9.632]], "Te": [[6.596, 0.661, 9.432], [8.491, 4.944, 0.855], [5.848, 1.892, 5.421], [10.006, 3.932, 12.55], [7.42, 14.23, 6.108], [4.37, 4.45, 14.531], [2.08, 6.774, 1.263], [1.804, 2.672, 12.239], [8.869, 3.316, 7.039], [4.801, 5.834, 3.965], [9.347, 12.035, 6.434], [5.929, 14.073, 13.264], [2.813, 5.566, 10.893], [13.606, 9.436, 13.357], [6.33, 2.467, 14.306], [3.498, 14.763, 14.497], [9.734, 0.682, 6.924], [5.864, 1.712, 2.162], [0.572, 5.173, 4.63], [7.151, 9.956, 12.531], [0.443, 4.947, 8.678], [0.7, 7.702, 12.46], [11.25, 2.116, 2.553], [10.466, 6.538, 13.422], [7.469, 3.235, 9.465], [14.417, 5.218, 13.223], [8.624, 10.32, 14.848], [10.495, 10.351, 10.732], [8.131, 3.148, 2.984], [0.127, 1.626, 6.219], [0.007, 3.444, 1.414], [11.389, 3.473, 10.177], [2.635, 2.711, 2.125], [3.601, 0.756, 6.5], [13.912, 1.368, 2.933], [1.707, 11.391, 6.974], [9.287, 13.408, 12.806], [9.264, 0.718, 14.503], [0.514, 0.571, 13.543], [4.914, 6.089, 8.763], [11.428, 4.932, 4.547], [12.925, 5.353, 7.049], [12.572, 6.007, 0.217], [3.124, 2.493, 8.648], [11.931, 7.597, 3.993], [5.225, 5.835, 12.354], [4.921, 11.512, 12.626], [13.515, 8.148, 6.144], [13.382, 13.645, 8.386], [4.266, 1.273, 10.942], [9.781, 14.565, 10.307], [12.892, 1.818, 13.515], [8.842, 7.028, 2.654], [12.527, 2.44, 7.036], [0.918, 0.585, 8.674]]}}, "structure_relaxed_by_dft": {"cubic_cell_side_angstrom": 15.046, "positions_angstrom": {"As": [[5.433, 9.21, 6.863], [10.631, 0.131, 1.76], [13.54, 2.043, 10.892], [1.94, 5.602, 6.788]], "Se": [[8.755, 6.879, 10.505], [12.592, 7.447, 10.399], [5.846, 12.033, 1.538], [9.03, 14.286, 3.372], [3.115, 9.459, 10.116], [4.99, 12.531, 8.838], [5.547, 12.542, 5.102], [11.243, 11.313, 2.486], [6.814, 9.501, 8.827], [7.056, 6.131, 7.094], [1.872, 12.902, 10.807], [5.511, 7.843, 1.016], [1.804, 8.01, 6.878], [2.514, 13.579, 2.818], [3.677, 9.68, 3.853], [14.208, 13.281, 1.035], [7.517, 9.673, 3.744], [14.512, 10.267, 9.704], [14.92, 10.886, 3.487], [12.624, 13.807, 4.502], [13.541, 13.206, 12.145], [2.247, 11.04, 0.416], [10.122, 8.203, 7.617]], "Si": [[4.567, 11.438, 6.86], [10.568, 12.804, 4.132], [4.097, 7.665, 2.799], [12.844, 9.608, 11.119], [13.249, 12.328, 2.875], [3.708, 12.697, 1.079], [2.937, 11.578, 9.256], [8.053, 7.614, 8.414], [3.675, 8.314, 8.182], [7.573, 8.46, 1.787], [12.669, 14.833, 10.733], [14.714, 12.443, 10.337], [0.951, 12.157, 1.918], [2.292, 5.031, 3.295], [5.582, 10.888, 3.49], [10.507, 8.204, 9.853]], "Te": [[6.971, 0.782, 9.535], [7.414, 4.353, 14.873], [6.33, 1.53, 5.161], [10.17, 3.57, 12.667], [8.165, 13.587, 7.155], [3.077, 4.292, 14.053], [1.993, 6.919, 1.627], [1.744, 3.234, 11.712], [9.285, 2.83, 6.719], [4.415, 5.811, 4.493], [9.812, 11.595, 6.189], [6.385, 13.534, 13.396], [2.331, 6.064, 10.659], [13.453, 9.848, 13.543], [5.499, 2.552, 14.253], [3.896, 14.393, 14.257], [10.113, 0.401, 7.77], [5.544, 1.748, 2.474], [0.247, 5.47, 4.752], [7.148, 9.374, 12.681], [0.384, 4.838, 8.775], [0.646, 8.33, 13.357], [10.929, 2.563, 2.739], [10.437, 6.215, 13.404], [7.325, 3.433, 8.641], [14.549, 5.753, 13.423], [8.615, 9.852, 14.954], [10.558, 10.57, 10.778], [7.244, 4.116, 2.613], [0.154, 1.771, 6.121], [14.898, 3.787, 1.361], [11.382, 3.393, 10.184], [2.356, 2.706, 2.314], [4.09, 0.476, 6.334], [13.605, 2.012, 3.085], [2.017, 11.545, 6.904], [9.934, 13.332, 13.435], [9.044, 0.532, 14.784], [0.823, 1.067, 13.357], [4.606, 6.06, 8.904], [10.827, 5.53, 4.959], [12.795, 5.545, 7.02], [12.492, 6.101, 0.174], [3.306, 2.465, 8.097], [11.601, 8.022, 4.113], [4.22, 6.478, 12.979], [5.081, 11.171, 12.685], [13.436, 8.308, 6.111], [13.614, 13.843, 8.507], [4.636, 1.793, 10.553], [10.133, 14.676, 10.992], [13.292, 2.151, 13.48], [9.144, 6.541, 2.169], [12.697, 2.574, 6.94], [1.105, 0.623, 8.471]]}}, "structure_as_vasp_had_left_it": {"cubic_cell_side_angstrom": 14.976, "positions_angstrom": {"As": [[5.378, 9.282, 6.747], [10.715, 14.959, 1.599], [13.43, 1.945, 11.047], [1.979, 5.59, 6.689]], "Se": [[8.638, 6.838, 10.335], [12.504, 7.326, 10.374], [5.775, 12.127, 1.46], [9.028, 14.17, 3.176], [3.089, 9.371, 10.046], [4.864, 12.513, 8.802], [5.279, 12.628, 4.988], [11.117, 11.102, 2.57], [6.834, 9.607, 8.656], [6.996, 6.226, 6.903], [1.709, 12.767, 10.785], [5.527, 8.002, 0.827], [1.88, 7.998, 6.724], [2.349, 13.546, 2.599], [3.591, 9.713, 3.685], [13.983, 12.96, 0.857], [7.413, 9.749, 3.714], [14.309, 10.2, 9.441], [14.883, 10.712, 3.374], [12.626, 13.651, 4.4], [13.282, 13.066, 11.987], [2.234, 10.95, 0.239], [10.113, 8.206, 7.502]], "Si": [[4.434, 11.476, 6.796], [10.516, 12.726, 4.115], [4.084, 7.739, 2.57], [12.812, 9.5, 11.036], [13.151, 12.098, 2.803], [3.618, 12.672, 0.909], [2.825, 11.501, 9.219], [8.012, 7.679, 8.252], [3.702, 8.281, 8.099], [7.551, 8.533, 1.754], [12.429, 14.74, 10.598], [14.508, 12.33, 10.197], [0.887, 11.997, 1.747], [2.294, 5.14, 3.141], [5.479, 10.954, 3.391], [10.449, 8.124, 9.753]], "Te": [[6.535, 0.713, 9.378], [7.584, 4.334, 0.282], [6.016, 1.774, 5.764], [10.125, 3.742, 12.806], [7.85, 13.926, 6.46], [3.905, 4.111, 14.39], [2.038, 6.919, 1.331], [1.813, 2.854, 12.501], [8.98, 3.24, 7.157], [4.48, 5.884, 4.22], [9.655, 11.812, 6.297], [6.368, 13.524, 13.198], [2.699, 5.703, 10.823], [13.762, 9.796, 13.337], [5.961, 2.14, 14.582], [3.776, 14.315, 13.977], [9.93, 0.612, 7.436], [5.708, 1.692, 2.937], [0.295, 5.442, 4.649], [7.273, 9.355, 12.642], [0.422, 5.075, 8.755], [0.728, 8.02, 12.518], [11.061, 2.372, 2.671], [10.298, 6.41, 13.398], [7.424, 3.322, 9.459], [14.457, 5.607, 13.372], [8.701, 9.935, 14.924], [10.51, 10.457, 10.744], [7.502, 3.957, 3.046], [14.97, 1.801, 6.162], [14.858, 3.79, 1.328], [11.39, 3.431, 10.33], [2.381, 2.758, 2.231], [3.608, 0.703, 6.642], [13.735, 1.796, 2.948], [1.888, 11.53, 6.87], [9.683, 13.276, 13.12], [9.175, 0.616, 14.562], [0.597, 0.721, 13.76], [4.832, 6.078, 8.756], [11.06, 5.418, 4.923], [12.831, 5.644, 7.156], [12.487, 6.371, 0.122], [2.99, 2.642, 8.563], [11.755, 7.955, 4.114], [5.085, 5.687, 12.485], [5.154, 11.086, 12.597], [13.448, 8.444, 6.178], [13.414, 13.769, 8.387], [4.333, 1.496, 10.837], [9.882, 14.592, 10.593], [13.004, 1.829, 13.632], [9.099, 6.592, 2.202], [12.522, 2.72, 7.008], [0.831, 0.66, 8.566]]}}, "notes_on_the_results": {"why_null": "Values of hse06_gap_between_levels_at_gamma_ev that aren't known to be sound are left out. Values of youngs_modulus_gpa, bulk_modulus_gpa and shear_modulus_gpa that aren't known to be sound are left out."}, "run_times": ["melt and quench on a learned NEP in LAMMPS, and an anneal on PET-MAD-S 1.6, 6 runs (98 to 102 atoms): 902 to 1,329 s each on 4 vCPUs (AMD EPYC).", "r²SCAN+rVV10 relaxation in our DFT code, 6 runs (98 to 102 atoms): 333 to 971 s each on 8 vCPUs (AMD EPYC, Intel Xeon).", "r²SCAN optical spectrum and HSE06 levels in our DFT code, 6 runs (98 to 102 atoms): 124 to 307 s each on 16 vCPUs (AMD EPYC, Intel Xeon)."]}